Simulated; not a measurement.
{"formula": "MnVAsO6", "space_group": "P-31c", "property": "refractive index and optical absorption", "method": {"name": "r²SCAN+U by independent particles, moved to HSE06's gap, without excitons, local fields, phonons or spin–orbit coupling", "program": "dft", "known_error": "We have no test on magnets, and in our tests on 54 other crystals with direct gaps over 1.2 eV, it missed the refractive index measured below the gap by 3% on average."}, "notes": ["HSE06 can hold up moments and open a false gap in a compound that is really a metal, as many with one d electron or a mixed valence are.", "The onsets share the error of HSE06's gap. In our tests on 44 magnetic insulators of 3d metals, HSE06 missed the measured gap, mostly an edge of absorption, by 0.7 eV on average, and was usually too wide.", "The remaining notes are on the crystal's structure and ground state.", "In our tests on oxides of divalent Mn or Ni, the gap in r²SCAN with a U was mostly too narrow, by up to 1.8 eV.", "r²SCAN+U can choose the wrong magnetic order, or give one to a crystal that really has none."], "caution": "Some of these results are doubtful; see the notes after them.", "values": {"refractive_index_at_long_wavelengths": 2.52, "electronic_permittivity": 6.35, "refractive_index_at_589_nm": 3.09, "refractive_index_at_589_nm_by_polarisation": {"across c": 3.1, "along c": 3.07}, "birefringence_at_long_wavelengths": 0.154, "birefringence_at_589_nm": 0.028, "abbe_number": null, "onset_of_direct_absorption_at_1_per_μm_eV": 1.61, "onset_above_band_gap_eV": 0.35, "onset_of_direct_absorption_at_10_per_μm_eV": 2.08, "direct_absorption_at_589_nm_per_μm": 12, "efficiency_of_an_ideal_solar_cell_0.5_μm_thick_by_direct_absorption_percent": 22.8}, "structure": {"cell": {"a": 4.869, "c": 9.195}, "sites": [["Mn", "2b", 0, 0, 0], ["V", "2c", "1/3", "2/3", 0.25], ["As", "2d", "2/3", "1/3", 0.25], ["O", "12i", 0.0073, 0.371, 0.6395]], "relaxed_in": "r²SCAN+U (U = 1.7 eV on Mn and 1 eV on V)", "starting_structure": "a calculated one from the Alexandria database"}, "ground_state": {"method": "r²SCAN+U", "program": "dft", "energy_above_hull_meV_per_atom": 67, "magnetic_order": "ferromagnetic", "kind_of_order_is_decided_in_this_method": false}, "notes_on_the_results": {"notes": ["Every transition is moved up by 0.86 eV, which makes the least direct gap 1.49 eV, as in HSE06. The band gap in HSE06 is 1.26 eV, and without phonons nothing is absorbed between the two.", "The transition across r²SCAN+U's least direct gap, at M, is weak: its Kane energy 2|p|²/m is 0.04 eV, as a mean over polarisations (0.01 across c and 0.10 along c). No transition at that point up to 3.0 eV higher has a mean Kane energy of 1 eV.", "Some polarisation reaches 1 per μm at 1.51 eV, and at 1.64 eV all of them do, a spread of 0.13 eV. By axis, it is first reached at 1.64 eV across c and 1.51 eV along c.", "Up to 8 eV, the mean ε₂, smoothed by 0.1 eV, has peaks of 4.6 at 2.3 eV, 3.4 at 2.9 eV, 5.4 at 4.0 eV and 5.8 at 7.7 eV.", "Light of 589 nm lies above the direct gap, so the index there is the real part of a complex one, which we haven't tested and which can change fast with the wavelength. The mean index doesn't rise from 656 nm to 486, where it is 3.04 and 2.39, so it has no Abbe number.", "Sunlight (AM1.5G) offers 37.0 mA/cm² above the band gap of 1.26 eV, of which a film 500 nm thick on a mirror, with no reflection at its front, absorbs 25.9 by direct transitions. With only the radiative loss of a perfect absorber with that gap, a film's efficiency would be 22.8%. That is as uncertain as the absorption near the edge.", "The shift exceeds the gap that it corrects, so the strength of the absorption near the edge is uncertain. Where that absorption is strong, the index is uncertain too, even at long wavelengths. In a magnet one shift for all transitions is crude, and those within an ion's own shell, which colour many such crystals, are missing.", "The remaining notes are on the crystal's structure and ground state.", "The magnetic order is undecided, since the lowest states are too close to rank with confidence.", "The gap depends on the order: in r²SCAN+U and on the same k-points, another state, with opposed spins and no net moment, has a gap that is 0.28 eV wider."]}, "run_times": {"this_property": ["HSE06 single point with band energies (18 atoms, 48 k-points, bands at 3 k-points, spin-polarised): 50 s on 16 vCPUs (AMD EPYC).", "r²SCAN+U single point with independent-particle optics (18 atoms, 256 k-points, 150 bands, k·p interpolation between the k-points, spin-polarised): 36 s on 16 vCPUs (AMD EPYC).", "r²SCAN+U single point with independent-particle optics (18 atoms, 256 k-points, 1 k-point for the optics, 43 empty bands, spin-polarised): 22 s on 16 vCPUs (AMD EPYC).", "Together these used 29 vCPU-minutes."]}}